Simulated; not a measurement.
{"formula": "MgWO4", "space_group": "P2/c", "property": "the optical frequencies, with the atoms that move in each", "method": {"name": "lattice dynamics at Γ, starting from the crystal as relaxed in SCAN", "program": "VASP 6.6.1", "run_in": "SCAN", "as_run": ["VASP calculated the vibrations at Γ from displacements in SCAN, for the relaxed crystal."], "in_general": "The harmonic frequencies at the zone centre of the primitive cell are calculated in the ground state's own method and magnetic order, for a metal or an insulator. They leave out the longitudinal shift, anharmonicity and the rest of the zone, so they can't show that a crystal is stable. Against 15 or more crystals' measurements, r²SCAN's and HSE06's highest frequency was typically 2 or 3% off, more if soft. Our DFT code gives the force constants, or VASP the forces on displaced atoms, from which our own scripts take them. The scripts impose the crystal's symmetry and the acoustic sum rule, and find the modes."}, "notes": ["VASP calculated the vibrations at Γ from displacements in SCAN, for the relaxed crystal."], "values": {"lowest_optical_vibration_at_Γ_in_cm⁻¹": 97, "highest_vibration_at_Γ_without_the_longitudinal_shift_in_cm⁻¹": 934}, "structure": {"cell": {"a": 4.661, "b": 5.676, "c": 4.902, "beta": 90.42}, "sites": [["Mg", "2e", 0, 0.1715, 0.25], ["W", "2f", 0.5, 0.6841, 0.25], ["O", "4g", 0.2426, 0.1221, 0.5988], ["O", "4g", 0.2829, 0.3926, 0.0624]], "relaxed_in": "SCAN", "starting_structure": "a measured one from the Crystallography Open Database"}, "notes_on_the_results": {"notes": ["Optical vibrations at Γ in cm⁻¹, each with the element that has the largest share of its kinetic energy: 97 (90% W), 152 (80% W), 186 (55% W), 198 (72% O), 223 (61% O), 245 (77% O), 270 (81% Mg), 272 (80% Mg), 278 (88% O), 285 (48% Mg), 302 (65% O), 306 (76% Mg), 319 (95% O), 339 (95% O), 351 (86% O), 363 (68% Mg), 365 (95% O), 369 (60% Mg), 403 (66% O), 427 (96% O), 449 (97% O), 469 (93% O), 508 (96% O), 513 (97% O), 553 (98% O), 575 (89% O), 682 (96% O), 692 (95% O), 727 (97% O), 797 (89% O), 826 (91% O), 885 (99% O), 934 (96% O). In a polar crystal these are the transverse frequencies.", "Each element's frequency in cm⁻¹, if one of its atoms moved in every primitive cell, all in step, with the other atoms held, as a root mean square over sites and directions: Mg 310, W 261 and O 534. The root mean square of all the frequencies at Γ, with the three acoustic ones as zero, is 466 cm⁻¹."]}, "run_times": {"this_calculation": ["VASP, SCAN forces in one displaced cell for Γ phonons, 20 runs (12 atoms, 72 k-points): 56 s to 2.1 min each on 16 vCPUs, summing to 32 min."]}}